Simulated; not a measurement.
{"formula": "HfTi5Ru6", "space_group": "Immm", "property": "orbital make-up of the electronic states", "method": {"name": "r²SCAN, with Löwdin's projections of the states", "program": "our DFT code", "known_error": "In our tests on 61 crystals, our DFT code and VASP agreed within 0.05 eV on a centre and 1 point on a share nine times in ten, but another choice of orbitals often changes a share by 10 to 60% of itself, and typically moves a centre by 0.1 eV, or by 0.3 for an early metal's d and 0.7 for a metal's p."}, "notes": ["Our DFT code projects the states on free atoms' orbitals, made orthogonal by Löwdin's method, and our own script averages over energy, so counts and shares are approximate.", "A shell's centre is the mean energy of the middle 80% of its filled states, over all its element's atoms, and its marks are the means around their 10% and 90% points. Its count includes its share of the bonds, so a formally empty shell has one too.", "Energies are from the Fermi level, and states are counted down to −12 eV, or −17 for Hf 5d and Ti 3d. A shell may have gaps between its marks, so its centre is a mean and needn't be a level. Weight in a distant band can pull a mark far out, and the centre too.", "Densities of states are of both spins, and are converged to about 5%, except beside narrow peaks and in dips. Those at the Fermi level are averaged over about 0.1 eV, so beside a steep edge they take in its tail.", "The rest of the states lies in shells that aren't named, such as most elements' outer s, or in no orbital, as between the atoms. Most metals' empty p shells aren't projected on, so their neighbours' counts and shares take in part of that weight.", "These states are calculated without spin–orbit coupling, which would split Hf 5d."], "values": {"filled_shells": {"Hf 5d": {"electrons_per_atom": 3.0, "centre_eV": -3.24, "lower_mark_eV": -4.8, "upper_mark_eV": -1.2}, "Ti 3d": {"electrons_per_atom": 2.7, "centre_eV": -2.75, "lower_mark_eV": -4.6, "upper_mark_eV": -1.0}, "Ru 4d": {"electrons_per_atom": 7.4, "centre_eV": -3.04, "lower_mark_eV": -4.6, "upper_mark_eV": -1.6}}, "states_at_the_fermi_level_per_eV_per_atom": 0.19, "mean_states_per_eV_per_atom_in_ranges_from_the_fermi_level": {"−1.5 to 0 eV": 0.49, "−0.3 to 0 eV": 0.2, "0 to 0.3 eV": 0.26, "0 to 1.5 eV": 1.28}, "shares_at_the_fermi_level_percent": {"Ti 3d": 46, "Ru 4d": 27, "Hf 5d": 6, "the rest": 21}, "states_at_the_fermi_level_per_eV_per_atom_of_its_element": {"Hf 5d": 0.13, "Ti 3d": 0.21, "Ru 4d": 0.1}}, "structure": {"cell": {"a": 4.376, "b": 6.199, "c": 13.13}, "sites": [["Hf", "2a", 0, 0, 0], ["Ti", "2d", 0.5, 0, 0.5], ["Ti", "4i", 0, 0, 0.3334], ["Ti", "4j", 0.5, 0, 0.1692], ["Ru", "4h", 0, 0.2436, 0.5], ["Ru", "8l", 0, 0.253, 0.1689]], "relaxed_in": "r²SCAN", "starting_structure": "a calculated one from the Alexandria database"}, "ground_state": {"method": "r²SCAN", "program": "our DFT code", "energy_above_hull_meV_per_atom": 20, "magnetic_order": "none"}, "notes_on_the_results": {"notes": ["Within 1.5 eV of the Fermi level the density of states, per eV and atom and averaged over about 0.1 eV, is highest (2.33) at +0.95 eV. Within 1.5 eV of the Fermi level it is lowest (0.16) at −0.05 eV."]}, "run_times": {"this_property": ["Our DFT code, r²SCAN single point with density of states (12 atoms, 9×9×9 k-mesh, 16×16×16 k-mesh for the density of states): 79 s on 16 vCPUs (AMD EPYC)."]}}